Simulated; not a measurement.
{"formula": "Ti8PdSi2Sb4", "space_group": "I-42m", "property": "Mössbauer parameters", "of": {"nucleus": "121Sb"}, "method": {"name": "r²SCAN", "program": "dft", "known_error": "In our tests its isomer shifts missed 16 measured ones by 0.5 mm/s on average, and its quadrupole couplings missed 83 measured ones of various elements, three of them Sb's, by 10% in the median."}, "notes": ["The parameters are for atoms at rest. Velocities are for the γ ray of 37.13 keV. The coupling is eQVzz, for the ground level's tabulated quadrupole moment Q of −543 mb (Stone, IAEA, INDC(NDS)-0833, 2021).", "The hyperfine field rests on the calculated magnetic order, leaves out its orbital and dipolar parts, and isn't given as a value. At Sb in Pd₂MnSb it was 15% too large (Phys. Rev. C 13, OSTI 7362589).", "The isomer shift is against InSb, from the density at the nucleus by a straight line that is fitted to the measured shifts of 16 sites. In our tests that line put InSb itself at +0.47 mm/s, and not at zero. How well it ranks similar crystals hasn't been tested.", "Spin–orbit coupling is left out, which can move the gradients at and beside Sb. In our tests it moved some heavy elements' by next to nothing, and Bi's in Bi₂Se₃ by over half.", "The gradients are those of the magnetic state, whose order, uneven filling of the orbitals or slight distortion can give a site a gradient or an asymmetry that the structure's symmetry forbids.", "Where the asymmetry is near 1, the signs and Vzz's axis say little."], "caution": "The crystal's structure or ground state is in some doubt; see the notes after the results.", "values": {"sites": {"Sb": {"isomer_shift_mm_per_s": 1.88, "quadrupole_coupling_mm_per_s": -2.82, "Vzz_1e21_V_per_m2": 6.42, "asymmetry": 0.89, "Vzz_axis": "at 63° to its shortest bond (to Pd)", "contact_hyperfine_field_T": null}}}, "structure": {"cell": {"a": 10.317, "c": 4.99}, "sites": [["Ti", "16j", 0.079, 0.294, 0.245], ["Pd", "2a", 0, 0, 0], ["Si", "4c", 0, 0.5, 0], ["Sb", "8i", 0.1521, 0.1521, 0.72]], "relaxed_in": "r²SCAN", "starting_structure": "a calculated one, made by putting other elements into a structure from the Materials Project or the Crystallography Open Database and relaxing it with the learned potential PET-OMat"}, "ground_state": {"method": "r²SCAN", "program": "dft", "energy_above_hull_meV_per_atom": 0, "magnetic_order": "antiferromagnetic", "kind_of_order_is_decided_in_this_method": false}, "notes_on_the_results": {"notes": ["At Sb the calculation gives a contact hyperfine field of size 5.6 T.", "By Löwdin's projections, Sb's valence shell holds 1.55 s and 3.83 p electrons, of which the p orbital along the axis of Vzz holds 1.27 electrons, and the two across it 1.28 each on average. These counts move charge from anions to cations, so they compare only between sites with like neighbours, and to about 0.03 electron. In our tests an imbalance of under 0.2 electron followed the gradient poorly. In a few test crystals an s electron was worth about −19 mm/s of shift, and a p electron +1.", "The remaining notes are on the crystal's structure and ground state.", "The magnetic order is undecided, since the lowest states are too close to rank with confidence. DFT often gives a metal weak moments that the real one lacks, so this one's may not be real."]}, "run_times": {"this_property": ["r²SCAN single point with electric field gradients, 2 runs (30 atoms, spin-polarised): 75 s (108 k-points) and 1.8 min (192 k-points) on 16 vCPUs (AMD EPYC).", "r²SCAN single point (30 atoms, 160 k-points, spin-polarised): 1.7 min on 16 vCPUs (AMD EPYC).", "Together these used 77 vCPU-minutes."]}}